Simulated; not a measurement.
{"formula": "MnBe12", "space_group": "I4/mmm", "property": "magnetocrystalline anisotropy and orbital moments", "method": {"name": "r²SCAN with spin–orbit coupling, in the projected form, by second variation, summed by tetrahedra", "program": "dft", "known_error": "On 20 ferromagnetic metals in our tests, given their measured structures and orders, it had the measured easy direction for 16 and the anisotropy constant within a factor of two for 10, but another order can reverse its sign. r²SCAN has no unique form for spins that can tilt. On 60 random magnets with small cells, in the DFT code but with smearing, older PAW data and coarser k-meshes, the spin–orbit part in its multicollinear form, which we trust less, differed from the projected form's by a median of 21%, and had the other sign for 6. In the projected form, second variation came within 10% of self-consistent runs for 56 of the 58 of those that had both."}, "notes": ["The anisotropy is for 0 K, and includes the dipolar energy. We haven't tested the orbital moments against measurements.", "An element's sites are numbered as they come in the structure.", "The remaining notes are on the crystal's structure and ground state.", "r²SCAN can give a metal moments that are too large, or that the real one lacks, and can choose the wrong order."], "values": {"anisotropy_constant_MJ_per_m3": -0.084, "anisotropy_energy_meV_per_magnetic_atom": -0.056, "easy_plane_at_right_angles_to": "c", "direction_is_clear_of_the_k_point_error": true, "field_that_turns_it_out_of_the_plane_T": 0.92, "spin_magnetisation_T": 0.23, "orbital_moments_μB": {"spins along c": {"Mn": 0.01}, "spins along a": {"Mn": 0.015}}}, "structure": {"cell": {"a": 7.211, "c": 4.114}, "sites": [["Mn", "2a", 0, 0, 0], ["Be", "8f", 0.25, 0.25, 0.25], ["Be", "8i", 0.3482, 0, 0], ["Be", "8j", 0.2857, 0.5, 0]], "relaxed_in": "r²SCAN", "starting_structure": "a calculated one from the Materials Project"}, "ground_state": {"method": "r²SCAN", "program": "dft", "energy_above_hull_meV_per_atom": 9, "magnetic_order": "ferromagnetic"}, "notes_on_the_results": {"notes": ["Spin–orbit coupling is added to the collinear state by second variation. In r²SCAN the spin moments within atomic spheres are Mn 2.80, Be2 −0.04, Be3 −0.04 μB.", "The spins lie in the plane at right angles to c. Along c they cost 0.056 meV per magnetic atom more, so K = −0.084 MJ/m³, to within about 0.005 from the k-points and how they are summed.", "In meV per magnetic atom, the energy along a less that along c is made of −0.063 from spin–orbit coupling in second variation with smearing, −0.002 from removing the smearing and +0.009 from the dipolar fields between the atoms (without a sample's shape). Half the change in each element's spin–orbit energy is Mn −0.063, Be +0.000. That splits what two elements cause together equally between them, and would add up to the first part if second order were exact.", "Orbital moments are means over a site's atoms, projected on orthogonalised (Löwdin) atomic orbitals, in second variation, and positive where parallel to the atom's spin.", "As a magnet it has no easy axis, and so no magnetic hardness.", "The dipolar part is summed over the spin density of the run without spin–orbit coupling. It leaves out each atom's field on itself, taking an atom to be all the points that lie nearest to it.", "In its projected form, r²SCAN sees the spin density only along the direction that is being tested, so a tilt of the spins away from that direction has no exchange field.", "The finest k-mesh has 2,880 points. The directions' energies are summed on it by tetrahedra, which have no smearing but converge more slowly with the k-mesh. The density, the spin and orbital moments and the elements' shares have a Gaussian smearing of 0.1 eV. The PAW data and the cutoff, of 528 eV, are the defaults of the DFT code."]}, "run_times": {"this_property": ["r²SCAN single point (13 atoms, 360 k-points, spin-polarised): 20 s on 4 vCPUs (Intel Xeon).", "NumPy and SciPy, dipolar sum over the spin density: 11 s on 4 vCPUs (Intel Xeon).", "r²SCAN single point with force-theorem magnetic anisotropy, continued from the converged state (13 atoms, 360 k-points, 2,880-point k-mesh for the non-self-consistent bands, spin-polarised): 2.4 min on 4 vCPUs (Intel Xeon).", "Together these used 11 vCPU-minutes."]}}